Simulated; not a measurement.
{"formula": "Cu2MoSe4", "space_group": "P-42m", "property": "point defect", "of": {"defect": "Mg on Cu's site"}, "method": {"name": "HSE06 supercell at one k-point, with the atoms held where r²SCAN+rVV10 left them after a search in PBEsol, and corrected for its size", "program": "VASP 6.6.1, with our DFT code for the band gap and the permittivities, and pydefect 0.10.1 for the correction"}, "notes": ["Charges from +1 to −3 were calculated, in a supercell of 56 atoms whose images lie 11.0 Å apart. There, at one mean-value k-point, away from Γ, VASP relaxed 19 defect structures with PBEsol, and then, with r²SCAN+rVV10, the best at each charge that the defect held. A relaxation stops, often at its first step in the second functional, once it is predicted to gain under 4 meV more in the first or 8 meV in the second, and that gain is counted. One that runs out of steps may have up to 50 meV left. The size correction (after Kumagai and Oba) uses a static permittivity of 6.4 to 8.6 by axis.", "Each charge's spin was chosen at a k-point that splits degenerate levels, and in PBEsol unless another came close there, so a higher one may be the true one. Only the nearest neighbours are listed, so longer bonds may be left out.", "The remaining notes are on the crystal's structure and ground state.", "r²SCAN+rVV10 puts Cu's and Ag's filled d levels too high, so such a compound's gap is typically 0.6 to 1.1 eV too narrow, and can close."], "caution": "Some of these results are doubtful; see the notes after them.", "structure": {"cell": {"a": 5.497, "c": 5.48}, "sites": [["Cu", "2e", 0.5, 0, 0], ["Mo", "1a", 0, 0, 0], ["Se", "4n", 0.2441, 0.2441, 0.2566]], "relaxed_in": "r²SCAN+rVV10", "starting_structure": "a calculated one from the Alexandria database"}, "values": {"host_band_gap_eV": 1.35, "stable_charges": [1, 0, -1], "further_charges_may_be_stable": true, "transition_levels": [{"charges": "+1/0", "above_valence_band_eV": 0.75, "below_conduction_band_eV": 0.61}, {"charges": "0/-1", "above_valence_band_eV": 1.31, "below_conduction_band_eV": 0.04}]}, "ground_state": {"method": "r²SCAN+rVV10", "program": "our DFT code", "energy_above_hull_meV_per_atom": 45, "magnetic_order": "none"}, "notes_on_the_results": {"notes": ["VASP then ran HSE06 on four of the defect's structures and on the perfect cell, with the atoms held. Those are the states that were stable in r²SCAN or might become so, and the hybrid hasn't tested any other charge. The valence-band top is the perfect cell's highest level, moved by r²SCAN's step from its k-point to the true top, and the gap of 1.4 eV is HSE06's by our DFT code.", "As the Fermi level rises through the gap, the defect's charge goes from +1 to 0, then −1. (+1/0) lies 0.75 eV above the valence-band top and 0.61 eV below the conduction-band bottom. (0/−1) lies 1.31 eV above the valence-band top and 0.04 eV below the conduction-band bottom.", "Counting from the valence-band top, the study from r²SCAN+rVV10's energies, in the same gap, has (+1/0) at 0.70 eV. That study's energy at a charge of 0 isn't plain r²SCAN's, whose self-interaction tends to spread a carrier. The trapped electron's energy is taken from its orbital, as calculated in the same structure without that carrier. Not all of that study's levels are settled.", "At a charge of +1, it has 4 Se at 2.55 Å and 2 Mo at 2.89 Å, where Cu had 4 Se at 2.40 Å and 2 Mo at 2.75 Å. At a charge of 0, with one unpaired electron and 75% of the atoms' spin on one Mo, it has 4 Se at 2.51 to 2.54 Å and 2 Mo at 2.86 to 2.91 Å, where Cu had 4 Se at 2.40 Å and 2 Mo at 2.75 Å. At a charge of −1, with two unpaired electrons and 78% of the atoms' spin on two Mo, it has 4 Se at 2.54 Å and 2 Mo at 2.86 Å, where Cu had 4 Se at 2.40 Å and 2 Mo at 2.75 Å.", "With self-interaction taken out, the study in r²SCAN traps an electron 0.65 eV from the conduction-band bottom, at a charge of 0. Methods can differ by half an eV or more on such a carrier, even on one structure.", "At a charge of −1 the extra electrons spread widely from each of the search's usual starting structures that settled in PBEsol, whose conduction band lies too low. So four distorted starting structures were relaxed again at a k-point where that band lies 0.22 eV higher. None gave a settled structure with those electrons localised in the gap. A DX centre isn't ruled out.", "No starting structure put a second electron into the first one's distortion, so a state with two may lie lower than any here, which would deepen its level or add one.", "The level (0/−1) lies so near the conduction-band bottom that the charge −1 may not be stable.", "The remaining notes are on the crystal's structure and ground state.", "Another structure of this formula, one built by analogy with a form of Cu₂WSe₄, in space group I-42m, lies 8 meV per atom below the crystal."], "on_the_method": {"known_error": "Twenty donors' levels were 0.13 eV from measured ones on average, but the eight deeper than 0.1 eV were 0.3 off and the worst 1.2."}}, "run_times": {"this_property": ["Our DFT code, r²SCAN single point, 2 runs (7 atoms): 7 s (54 k-points) and 14 s (250 k-points) on 4 vCPUs (AMD EPYC).", "Our DFT code, r²SCAN single point with band energies, 4 runs (7 atoms): from 11 s (108 k-points, bands at 4 k-points) to 22 s (128 k-points, bands at 99 k-points) on 4 vCPUs, summing to 61 s.", "Our DFT code, HSE06 single point with band energies (7 atoms, 5×5×5 k-mesh, bands at 6 k-points): 60 s on 16 vCPUs (AMD EPYC).", "Our DFT code, r²SCAN DFPT Γ-point phonons, permittivity and Born charges with their ground state (7 atoms, 128 k-points, further k-points of its own for the field's response): 34 s on 16 vCPUs (AMD EPYC).", "pydefect, finite-size charge corrections, 28 runs: 2 to 6 s each on 4 vCPUs, summing to 70 s.", "Its runs, timed or not, include those on the perfect crystal, and the semilocal search for the defect's structures."]}}